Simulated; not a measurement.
{"step": "TaCl5* + AlH2* → TaCl4* + AlH2Cl*", "face": "Al₃Ta(110)", "about": "Part of a network of reactions for the thermal atomic layer deposition of Al3Ta on itself. The slab was cut from the crystal at rev-vdW-DF2's lattice (a = 3.846, c = 8.550 Å), and is 8.1 Å thick, with its lowest 57% of atoms held and Al outermost. In rev-vdW-DF2 it had the lowest surface energy of 23 endings of 9 low-index faces that aren't polar, each in its smallest cell, at chemical potentials midway between those of the film's equilibria with its two neighbouring solids. In rev-vdW-DF2's tests of this slab with Cl, CO and an adatom, a finer k-mesh than the energies' moved an energy of adsorption by up to 0.01 eV (0.7%), a wider cell (where the site was the same) by 0.01 eV (0.6%), and more held layers by 0.04 eV (2.3%), where the percentages are of those energies' mean size.", "method": "Plane-wave PAW DFT in our DFT code. rev-vdW-DF2 made the structures and vibrations, from starts that learned potentials proposed, and r²SCAN+rVV10, optB88-vdW and RPBE are single points on those structures. optB88-vdW is close kin to rev-vdW-DF2, so their agreement shows little, and RPBE has no dispersion, so it binds large fragments too weakly. A star marks what is adsorbed. Each fragment is alone in its cell on a clean face, where a film that grows is crowded and rough. Energies are electronic, with no zero-point energy unless they say so. The slab is Al66Ta18, with its lowest 48 atoms held, in a cell of 1.40 nm² by 25 Å, with a dipole correction. Its k-mesh is 2×2 shifted for structures and 3×3 for energies, which are extrapolated from a Gaussian smearing of 0.2 eV. Each energy had a search for lower electronic states. rev-vdW-DF2's also tested for a magnet, and the other methods have spin only where it found one. Wavenumbers are with the slab held still, so by the reduced mass the stretch of a bond to one of its atoms is too low, by up to about half where that atom is much the lighter. Reactants and products are each at their lowest found, and apart, from runs that aren't among those timed here. For a metal complex that any cycle doses, a whole silane, H2, O2, O3 and N2O, that is only among the forms in which it lands from the gas. Atoms count as bonded within 1.22 times the sum of their covalent radii plus 0.1 Å, and hollows of different stacking aren't told apart.", "search": "The learned potential PET-MAD began 18 scans and 40 guesses with the bonds half made, and refined the lowest, which it also tried at 24 other places. Another learned potential climbed from 32 copies of the lowest tops. DFT tried 3 of the lowest paths, and a lower one may exist. Moves between sites and conformers are taken to be faster than the step. One calculator jumped between all these structures, which is the likely cause of any warning on its trajectory's energy.", "known_errors": ["Against 15 barriers of small molecules on Ru, Rh, Ir and NiAl, derived from measurements (three are those of functionals that match molecular beams, one of them RPBE), the mean absolute error was 0.41 eV (46% of the mean size) in rev-vdW-DF2, 0.50 (55%) in r²SCAN+rVV10, 0.35 (39%) in optB88-vdW and 0.16 (18%) in RPBE. On average rev-vdW-DF2 put the 7 from the gas 0.56 eV (77%) too low, the 5 splittings on the surface 0.29 eV (31%) too low and the 3 recombinations 0.28 eV (22%) too high. In rev-vdW-DF2, 29 differences between them of over 0.2 eV (0.87 on average) were 58% off, and 86% had the right sign. So rev-vdW-DF2 missed our pass mark (0.2 eV and 25%, with differences under 50% off and 85% right in sign). RPBE met it. Trends between faces are barely tested. No measured case had a halogen, a precursor or a large ligand, or was on Mo or a silicide.", "In all 26 whole reactions that were checked against tabulated enthalpies (of metal halides, carbonyls and RuO₄), all four methods put the way from the gaseous precursor to the film too far uphill, by a mean 1.6 to 1.9 eV a molecule (47% to 57% of the mean size). Their spread doesn't show this error, and how it's shared among the steps is unknown.", "A random 162 steps were searched again on PET-MAD alone, about three times as hard and from another seed. In rev-vdW-DF2 its top was over 0.1 eV lower (about 14% of a typical barrier) in 24, and that much higher in 11. Only 10 of the lower ones were converged saddles that lead to the products, and those were at most 0.5 eV lower.", "As a test of the program alone, VASP made r²SCAN+rVV10 single points on the same structures for 1099 steps of smaller fragments without spin. Its barriers differed from our DFT code's by a mean 0.004 eV (0.6% of their mean size), and by at most 0.03."], "outcome": "The top is a saddle that was converged on DFT's forces, with a negative curvature along its mode. DFT relaxations from its two sides gave the structures before and after it. Those could stop at 0.05 eV/Å, so either may be a shelf and no true minimum.", "top_above_the_reactants_eV": {"rev-vdW-DF2": 0.09, "r²SCAN+rVV10": 0.04, "optB88-vdW": 0.08, "RPBE": 0.13, "range": "0.09 eV, of values near zero (0.05 eV without RPBE)"}, "reaction_energy_eV": {"rev-vdW-DF2": -1.5, "r²SCAN+rVV10": -1.53, "optB88-vdW": -1.48, "RPBE": -1.51, "range": "0.05 eV, 3% of their mean size (0.05 eV without RPBE)", "signs": "agree"}, "rates": {"about": "By transition-state theory, at kT/h over the highest in free energy of the top and the two sides, with no tunnelling, diffusion or count of equivalent paths. Where two fragments meet, a constant is per site, and is to be multiplied by both coverages. The adsorbate's atoms vibrate harmonically on a rigid slab, with imaginary modes and those under 50 cm⁻¹ raised to that, which understates the entropy of what is loosely bound.", "°C": [200, 300, 400], "forward": {"rev-vdW-DF2_zero_point_change_to_the_top_eV": 0.0, "rev-vdW-DF2_prefactor_over_the_top_at_300_°C_per_s": "2.6e+12", "log10_rate_constant_per_s": {"rev-vdW-DF2": [11.4, 11.6, 11.7], "r²SCAN+rVV10": [12.0, 12.0, 12.1], "optB88-vdW": [11.6, 11.7, 11.8], "RPBE": [11.0, 11.3, 11.4], "range": [1.0, 0.7, 0.7], "range_without_RPBE": [0.6, 0.4, 0.4]}}, "backward": {"rev-vdW-DF2_zero_point_change_to_the_top_eV": -0.03, "rev-vdW-DF2_prefactor_over_the_top_at_300_°C_per_s": "3.2e+12", "log10_rate_constant_per_s": {"rev-vdW-DF2": [-4.1, -1.2, 0.9], "r²SCAN+rVV10": [-3.9, -1.0, 1.1], "optB88-vdW": [-3.8, -0.9, 1.1], "RPBE": [-4.7, -1.6, 0.5], "range": [0.9, 0.7, 0.6], "range_without_RPBE": [0.3, 0.3, 0.2]}}}, "in_rev-vdW-DF2": {"apart": {"TaCl5*": "Ta to 4 Al and 1 Ta; Cl to 1 Al (×4)", "AlH2*": "Al to 3 Al and 1 Ta; H to 1 Al", "AlH2Cl*": "Al to 2 Al and 1 Ta; H to 1 Al (×2)", "TaCl4*": "Ta to 4 Al and 1 Ta; Cl to 1 Al (×4)"}, "along_the_path": {"before": {"eV_against_the_top_on_the_structures_mesh": -0.16, "parting_Ta1–Cl2_Å": 2.52, "forming_Cl2–Al7_Å": 3.23, "bonded": "Ta to 4 Al and 1 Ta; Cl to 1 Al (×4); Al to 3 Al and 1 Ta; H to 1 Al"}, "top": {"eV_against_the_top_on_the_structures_mesh": 0.0, "parting_Ta1–Cl2_Å": 3.04, "forming_Cl2–Al7_Å": 2.43, "bonded": "Ta to 4 Al and 1 Ta; Cl to 1 Al (×4); Al to 3 Al and 1 Ta; H to 1 Al"}, "after": {"eV_against_the_top_on_the_structures_mesh": -1.42, "parting_Ta1–Cl2_Å": 5.62, "forming_Cl2–Al7_Å": 2.14, "bonded": "Ta to 4 Al and 1 Ta; Cl to 1 Al (×4); Al to 2 Al and 1 Ta; H to 1 Al (×2)"}}, "at_the_top": {"bonds_to_the_slab_Å": {"Ta1–Ta(s)": [2.99], "Ta1–Al(s)": [3.09, 3.1, 3.16, 3.18], "Cl2–Al(s)": [2.39], "Cl3–Al(s)": [2.35], "Cl4–Al(s)": [2.35], "Cl6–Al(s)": [2.29], "Al7–Al(s)": [2.67, 2.89, 3.01], "Al7–Ta(s)": [2.74], "H9–Al(s)": [1.76]}, "own_bonds_Å": {"Ta1–Cl2": 3.04, "Ta1–Cl3": 2.45, "Ta1–Cl4": 2.5, "Ta1–Cl5": 2.38, "Ta1–Cl6": 2.54, "Cl2–Al7": 2.43, "Al7–H8": 1.6, "Al7–H9": 1.79}, "bader_charge_e": -2.11, "bader_charges_e": {"Ta1": 1.48, "Cl2": -0.85, "Cl3": -0.71, "Cl4": -0.74, "Cl5": -0.54, "Cl6": -0.76, "Al7": 1.54, "H8": -0.69, "H9": -0.84}, "work_function_eV": {"clean": 4.01, "with_it": 4.91}, "d_band_centre_of_the_bonded_atoms_when_clean_eV": 0.47, "moment_of_the_cell_μB": 0.95, "largest_move_of_a_slab_atom_Å": 0.16, "wavenumbers_cm-1": "54i 39 44 56 76 87 101 105 108 130 157 194 201 211 220 232 251 262 272 283 315 444 485 562 1145 1267 1826", "structure_Å": "Ta1 0.00 0.00 1.85; Cl2 -1.45 2.62 2.38; Cl3 1.50 -1.86 2.40; Cl4 1.83 1.64 2.30; Cl5 -0.35 0.26 4.19; Cl6 -1.85 -1.69 2.29; Al7 -2.70 4.48 1.45; H8 -3.76 4.68 2.63; H9 -1.54 5.80 1.79; Ta(s) -0.10 -0.01 -1.14; Al(s) -1.47 2.13 0.04; Al(s) 1.30 -2.19 0.09; Al(s) 1.33 2.14 0.06; Al(s) -1.50 -2.17 0.08; Ta(s) -2.84 4.24 -1.27; Al(s) -4.22 6.43 -0.05; Al(s) -1.42 6.43 0.15"}}, "doubts": ["Some of these results are doubtful; see the notes after them."], "notes_on_the_results": {"doubts": ["TaCl4* had the program's warning on its electronic state: unconfirmed state."]}, "run_times": ["a search for a fragment's poses with the learned potential PET-MAD (90 atoms): 1,023 s on 16 vCPUs (Intel Xeon).", "a search for a step's saddles with the learned potential PET-MAD (93 atoms): 1,149 s on 16 vCPUs (AMD EPYC).", "rev-vdW-DF2 search for a saddle and its ends in our DFT code, with the learned potential PET-MAD choosing the steps, 2 runs (93 atoms): 892 to 1,218 s each on 16 vCPUs (AMD EPYC).", "rev-vdW-DF2 relaxation of a slab in our DFT code (84 atoms): 35 s on 16 vCPUs (AMD EPYC).", "rev-vdW-DF2 single point on a slab in our DFT code, with a search for lower electronic states, 3 runs (84 to 93 atoms): 18 to 246 s each on 16 vCPUs (AMD EPYC).", "r²SCAN+rVV10 single point on a slab in our DFT code, with a search for lower electronic states, 2 runs (84 to 93 atoms): 126 to 334 s each on 16 vCPUs (AMD EPYC).", "optB88-vdW single point on a slab in our DFT code, with a search for lower electronic states, 2 runs (84 to 93 atoms): 29 to 333 s each on 16 vCPUs (AMD EPYC).", "RPBE single point on a slab in our DFT code, with a search for lower electronic states, 2 runs (84 to 93 atoms): 28 to 411 s each on 16 vCPUs (AMD EPYC, Intel Xeon).", "searches for saddles and their ends with a learned potential, and not DFT (93 atoms): 42 s on one shared H100.", "rev-vdW-DF2 force constants of an adsorbate by finite differences in our DFT code, 2 runs (93 atoms): 519 to 2,813 s each on 16 vCPUs (AMD EPYC, Intel Xeon)."]}